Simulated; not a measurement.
{"material": "amorphous Mg₀.₆Ti₀.₄O₁.₄ on GaN", "family": "amorphous insulators on GaN and silicon carbide", "design": {"channel": "GaN", "host": "Mg", "guest": "Ti", "share": 0.4, "nitrogen": 0}, "what": "one cell of amorphous Mg₀.₆Ti₀.₄O₁.₄", "formula": "Mg30Ti20O70", "method": "Quenched from the melt with the learned potential PET-MAD, which also gave the vibrations, and relaxed with its cell in r²SCAN (our DFT code). The gap with vibrations is from one snapshot, so its difference from the gap at rest is noisy. A gap is at Γ. It passes over one filled level for every 20 anions, and up to as many empty ones that are spread over fewer than ten atoms. The optical permittivity is from r²SCAN in VASP.", "check_against_measurements": {"summary": "Barriers for holes were compared with 18 photoemission values from three groups, mostly of simple oxides on GaN. A change of insulator within one group's values was 0.63 eV off, against 1.03 eV for predicting no change, but among the metal oxides alone it was hardly better than predicting no change. Barriers for electrons failed the same check (1.6 eV off, no better than no change), and oxynitrides, the interface's own dipole and the other properties are unchecked.", "properties": {"barrier for holes": {"bar": "missed, with an error in a change of 0.63 eV, where 0.5 was allowed and predicting no change gives 1.03", "least_change_taken_as_resolved": "0.65 eV"}}, "failed": {"barrier for electrons": "an error in a change of 1.63 eV, against a bar of 0.50 and 1.60 for predicting no change"}}, "known_limit": "Against 12 measured cases on GaN and SiC, ten of this method's conduction edges were within about 0.8 eV, as often high as low. MgO's was about 3 eV too low, and that of an oxide of Al and Ti 1.5 eV too high. So a change in the barrier for electrons between insulators was no better than predicting none.", "caveats": ["By our own rule, a cell is partly crystallised if its cations' strongest Bragg peak is over half a perfect crystal's. Glassy ones have 0.15 to 0.4 of it, and some lie between.", "The hybrid's gaps of these glasses can miss those of real films by about 2 eV either way. Silica's is 9.9 eV against a measured 8.9 (Afanas'ev and Stesmans, 2000), and MgO's barriers on GaN are 2.3 eV for holes and 0.1 for electrons, against a measured 1.2 and 2.8 (Supardan and colleagues, 2019)."], "quench_ps": 14.7, "partly_crystallised": false, "density_g_cm3": 3.258, "optical_permittivity_zz": 3.623, "gap_ev": {"r2scan": 3.85, "hse06": 5.081, "dielectric_dependent_pbe0": 6.116, "dielectric_dependent_pbe0_with_vibrations": 5.979}, "cations": {"Mg": {"anions_around": 4.967, "median_bond_angstrom": 2.035}, "Ti": {"anions_around": 5.05, "median_bond_angstrom": 1.889}}, "largest_force_left_ev_angstrom": 0.057, "structure_from_learned_potential": {"lattice_angstrom": [[11.279, 0.0, 0.0], [0.0, 11.279, 0.0], [0.0, 0.0, 11.279]], "sites_fractional": [["O", 0.3603, 0.6473, 0.4201], ["Mg", 0.3753, 0.0087, 0.1159], ["O", 0.5713, 0.1714, 0.8652], ["O", 0.7821, 0.4474, 0.936], ["Mg", 0.9447, 0.0969, 0.7138], ["O", 0.8476, 0.1431, 0.3274], ["Mg", 0.3009, 0.2718, 0.0495], ["Ti", 0.0744, 0.7122, 0.9597], ["O", 0.7117, 0.5788, 0.5476], ["Mg", 0.0566, 0.8674, 0.7288], ["O", 0.3913, 0.889, 0.4868], ["O", 0.4307, 0.6949, 0.6452], ["O", 0.9823, 0.4911, 0.5609], ["Ti", 0.8451, 0.5093, 0.472], ["O", 0.0864, 0.0393, 0.8068], ["O", 0.8913, 0.2489, 0.7995], ["O", 0.4715, 0.0042, 0.2724], ["O", 0.4506, 0.34, 0.2891], ["Mg", 0.7885, 0.8561, 0.8583], ["Mg", 0.8778, 0.3123, 0.9646], ["O", 0.3962, 0.626, 0.8718], ["O", 0.5116, 0.0222, 0.6584], ["O", 0.594, 0.7767, 0.4782], ["O", 0.0908, 0.2346, 0.3186], ["O", 0.2382, 0.4772, 0.3102], ["Mg", 0.6203, 0.4123, 0.6061], ["Ti", 0.7564, 0.5906, 0.9788], ["Ti", 0.9351, 0.3494, 0.6784], ["Mg", 0.5942, 0.6549, 0.1827], ["Mg", 0.8838, 0.9565, 0.2804], ["O", 0.2243, 0.8522, 0.6621], ["Mg", 0.8057, 0.2357, 0.4759], ["O", 0.7483, 0.1954, 0.9985], ["Mg", 0.7382, 0.742, 0.3861], ["Ti", 0.9184, 0.6435, 0.19], ["O", 0.5785, 0.5373, 0.3194], ["O", 0.1296, 0.618, 0.8427], ["Mg", 0.521, 0.6215, 0.4956], ["O", 0.9623, 0.7056, 0.6778], ["Ti", 0.6255, 0.9273, 0.1255], ["O", 0.2311, 0.7972, 0.9497], ["O", 0.2039, 0.6101, 0.6013], ["O", 0.7273, 0.8503, 0.6711], ["Ti", 0.5298, 0.9069, 0.3903], ["O", 0.2503, 0.8962, 0.1773], ["Ti", 0.2207, 0.1252, 0.8468], ["O", 0.542, 0.266, 0.6633], ["Mg", 0.3688, 0.295, 0.6166], ["O", 0.4688, 0.3338, 0.0032], ["Mg", 0.4638, 0.0336, 0.8309], ["Mg", 0.7817, 0.6801, 0.6787], ["O", 0.8362, 0.385, 0.371], ["O", 0.955, 0.9592, 0.6076], ["O", 0.9454, 0.7986, 0.212], ["O", 0.4768, 0.8613, 0.8167], ["Mg", 0.4035, 0.5246, 0.2948], ["Mg", 0.7384, 0.1474, 0.8194], ["O", 0.6333, 0.2873, 0.4505], ["O", 0.6571, 0.2705, 0.1907], ["O", 0.3699, 0.617, 0.1496], ["O", 0.1818, 0.2618, 0.9167], ["O", 0.0578, 0.9859, 0.3136], ["Mg", 0.9728, 0.3549, 0.2663], ["Ti", 0.2836, 0.757, 0.5191], ["O", 0.3145, 0.1458, 0.7191], ["O", 0.8444, 0.0161, 0.8416], ["O", 0.0427, 0.4358, 0.7666], ["Ti", 0.7891, 0.9543, 0.5629], ["Ti", 0.1263, 0.098, 0.2174], ["O", 0.1446, 0.6894, 0.13], ["Mg", 0.4972, 0.3262, 0.8224], ["Mg", 0.9827, 0.0013, 0.9458], ["Mg", 0.4083, 0.1678, 0.3168], ["O", 0.5411, 0.0698, 0.0733], ["O", 0.765, 0.619, 0.1564], ["O", 0.4443, 0.4679, 0.5581], ["O", 0.9896, 0.8323, 0.8955], ["Ti", 0.5667, 0.1388, 0.564], ["O", 0.1816, 0.0785, 0.506], ["O", 0.4569, 0.8389, 0.0731], ["Mg", 0.5393, 0.8428, 0.6507], ["Ti", 0.797, 0.1785, 0.1805], ["O", 0.5883, 0.6007, 0.0191], ["Mg", 0.3249, 0.7751, 0.7948], ["Ti", 0.309, 0.7732, 0.0907], ["O", 0.0252, 0.506, 0.2049], ["O", 0.765, 0.0099, 0.1601], ["O", 0.9138, 0.2768, 0.1291], ["Ti", 0.4285, 0.545, 0.7281], ["O", 0.5687, 0.4838, 0.764], ["O", 0.244, 0.4444, 0.0453], ["O", 0.3302, 0.0675, 0.9503], ["O", 0.3403, 0.4064, 0.7699], ["O", 0.8311, 0.8821, 0.4266], ["O", 0.4211, 0.1577, 0.4893], ["O", 0.9855, 0.2271, 0.5761], ["O", 0.9368, 0.6329, 0.0167], ["Mg", 0.43, 0.517, 0.008], ["Mg", 0.0766, 0.9395, 0.4825], ["Mg", 0.5428, 0.7492, 0.9289], ["Ti", 0.1239, 0.2214, 0.481], ["O", 0.6783, 0.8538, 0.9988], ["O", 0.7432, 0.6859, 0.8458], ["O", 0.1576, 0.795, 0.428], ["O", 0.624, 0.8163, 0.2563], ["O", 0.8699, 0.6266, 0.3644], ["O", 0.2841, 0.1527, 0.1858], ["O", 0.6342, 0.0096, 0.4591], ["Mg", 0.2716, 0.4966, 0.487], ["Mg", 0.3315, 0.0252, 0.5867], ["O", 0.7588, 0.116, 0.6134], ["O", 0.2217, 0.3333, 0.5296], ["Mg", 0.1912, 0.4313, 0.867], ["Ti", 0.5886, 0.2128, 0.0252], ["Mg", 0.115, 0.8224, 0.2598], ["Ti", 0.6024, 0.3682, 0.3156], ["Ti", 0.1862, 0.5294, 0.1718], ["Ti", 0.066, 0.5861, 0.6805], ["O", 0.0475, 0.0738, 0.0879], ["O", 0.7936, 0.3742, 0.6093]]}, "structure_after_r2scan": {"lattice_angstrom": [[11.1, 0.127, 0.119], [0.127, 11.349, -0.004], [0.119, -0.004, 11.359]], "sites_fractional": [["O", 0.3619, 0.6476, 0.4225], ["Mg", 0.3774, 0.01, 0.1088], ["O", 0.5719, 0.1715, 0.8638], ["O", 0.7891, 0.4503, 0.934], ["Mg", 0.9513, 0.0971, 0.7137], ["O", 0.8456, 0.1467, 0.3213], ["Mg", 0.2977, 0.278, 0.0543], ["Ti", 0.0739, 0.7133, 0.961], ["O", 0.7073, 0.5729, 0.5531], ["Mg", 0.0577, 0.8664, 0.7316], ["O", 0.3917, 0.8881, 0.488], ["O", 0.4349, 0.6935, 0.6453], ["O", 0.9806, 0.4928, 0.5651], ["Ti", 0.8444, 0.5083, 0.4731], ["O", 0.0872, 0.0387, 0.8118], ["O", 0.8962, 0.2474, 0.7948], ["O", 0.4786, 1.0, 0.2668], ["O", 0.4478, 0.3391, 0.2902], ["Mg", 0.7864, 0.8561, 0.8567], ["Mg", 0.8861, 0.313, 0.9582], ["O", 0.4, 0.6254, 0.8712], ["O", 0.503, 0.0217, 0.6596], ["O", 0.6, 0.7745, 0.4728], ["O", 0.0964, 0.2243, 0.3136], ["O", 0.2365, 0.4823, 0.311], ["Mg", 0.6174, 0.4064, 0.6041], ["Ti", 0.7595, 0.5904, 0.9817], ["Ti", 0.938, 0.3485, 0.6728], ["Mg", 0.5982, 0.6557, 0.1882], ["Mg", 0.8796, 0.9659, 0.2816], ["O", 0.2279, 0.8487, 0.6671], ["Mg", 0.809, 0.2351, 0.474], ["O", 0.753, 0.1999, 0.9937], ["Mg", 0.7519, 0.7549, 0.3792], ["Ti", 0.9193, 0.6425, 0.1911], ["O", 0.5782, 0.5341, 0.3189], ["O", 0.1289, 0.6174, 0.8445], ["Mg", 0.5257, 0.6201, 0.4951], ["O", 0.9577, 0.7052, 0.6854], ["Ti", 0.6286, 0.9331, 0.1291], ["O", 0.2324, 0.7943, 0.9536], ["O", 0.2022, 0.6108, 0.6035], ["O", 0.7257, 0.8474, 0.6712], ["Ti", 0.5311, 0.9051, 0.3909], ["O", 0.2373, 0.9105, 0.1765], ["Ti", 0.2188, 0.1282, 0.8482], ["O", 0.5359, 0.2626, 0.6617], ["Mg", 0.3623, 0.2982, 0.616], ["O", 0.4676, 0.3355, 0.002], ["Mg", 0.474, 0.0274, 0.8348], ["Mg", 0.7762, 0.6752, 0.6826], ["O", 0.846, 0.3833, 0.3746], ["O", 0.9573, 0.9577, 0.6141], ["O", 0.9317, 0.7982, 0.2208], ["O", 0.4843, 0.8572, 0.8172], ["Mg", 0.4029, 0.5287, 0.2958], ["Mg", 0.7407, 0.1526, 0.8136], ["O", 0.6335, 0.2862, 0.4491], ["O", 0.6576, 0.2722, 0.1876], ["O", 0.3642, 0.6221, 0.1517], ["O", 0.1788, 0.2633, 0.925], ["O", 0.0522, 0.9843, 0.315], ["Mg", 0.9807, 0.3508, 0.2628], ["Ti", 0.2825, 0.7571, 0.5227], ["O", 0.2992, 0.1556, 0.7132], ["O", 0.8411, 0.0155, 0.8376], ["O", 0.0407, 0.435, 0.7675], ["Ti", 0.7907, 0.9545, 0.5693], ["Ti", 0.1341, 0.0795, 0.2115], ["O", 0.1369, 0.6953, 0.1362], ["Mg", 0.4906, 0.323, 0.8208], ["Mg", 0.9761, 0.0025, 0.9467], ["Mg", 0.4109, 0.1652, 0.312], ["O", 0.5421, 0.0731, 0.07], ["O", 0.7669, 0.6099, 0.1588], ["O", 0.4428, 0.4673, 0.5586], ["O", 0.9887, 0.8335, 0.8976], ["Ti", 0.5633, 0.1358, 0.5635], ["O", 0.1813, 0.0729, 0.5019], ["O", 0.4513, 0.8406, 0.0751], ["Mg", 0.5386, 0.8419, 0.648], ["Ti", 0.8028, 0.1829, 0.1738], ["O", 0.5885, 0.6018, 0.0257], ["Mg", 0.3306, 0.7754, 0.7977], ["Ti", 0.3041, 0.7787, 0.0951], ["O", 0.0259, 0.5048, 0.2029], ["O", 0.7684, 0.0142, 0.155], ["O", 0.9184, 0.2823, 0.1237], ["Ti", 0.4284, 0.5435, 0.7281], ["O", 0.5679, 0.4758, 0.7635], ["O", 0.2448, 0.4503, 0.0453], ["O", 0.3321, 0.0617, 0.9417], ["O", 0.3355, 0.4084, 0.7695], ["O", 0.841, 0.89, 0.4312], ["O", 0.4207, 0.1552, 0.4845], ["O", 0.9857, 0.2239, 0.5695], ["O", 0.9364, 0.636, 0.0181], ["Mg", 0.4304, 0.5205, 0.0082], ["Mg", 0.0696, 0.9408, 0.4806], ["Mg", 0.5496, 0.7467, 0.9295], ["Ti", 0.127, 0.2173, 0.473], ["O", 0.6784, 0.8562, 0.0022], ["O", 0.7371, 0.687, 0.8503], ["O", 0.1562, 0.7958, 0.4312], ["O", 0.6308, 0.8178, 0.2549], ["O", 0.8707, 0.6249, 0.3674], ["O", 0.2896, 0.1521, 0.1799], ["O", 0.6337, 0.0056, 0.4613], ["Mg", 0.2692, 0.4971, 0.4873], ["Mg", 0.3289, 0.0273, 0.5877], ["O", 0.7558, 0.1151, 0.6123], ["O", 0.219, 0.3333, 0.5217], ["Mg", 0.187, 0.4309, 0.87], ["Ti", 0.5905, 0.2148, 0.022], ["Mg", 0.1055, 0.8217, 0.2654], ["Ti", 0.6007, 0.3659, 0.3155], ["Ti", 0.1876, 0.5352, 0.1731], ["Ti", 0.0631, 0.5848, 0.6852], ["O", 0.0433, 0.0683, 0.0899], ["O", 0.7932, 0.3684, 0.609]]}, "run_times": ["r²SCAN and HSE06 on the channel's crystal in our DFT code (4 atoms): 11 s on 16 vCPUs (Intel Xeon).", "melt, quench and vibrations of the glass with PET-MAD, 6 runs (120 atoms): 4,976 to 8,808 s each on 4 vCPUs (AMD EPYC).", "r²SCAN relaxation of the glass in our DFT code, 6 runs (120 atoms): 245 to 860 s each on 16 vCPUs (AMD EPYC, Intel Xeon).", "levels of the glass in our DFT code, once with HSE06 and twice with dielectric-dependent PBE0, 6 runs (120 atoms): 356 to 1,437 s each on 16 vCPUs (AMD EPYC, Intel Xeon).", "melt and quench of the insulator on the channel with PET-MAD, 10 runs (297 atoms): 1,451 to 3,775 s each on 16 vCPUs (AMD EPYC).", "r²SCAN relaxation of the stack in our DFT code, 10 runs (387 atoms): 356 to 854 s each on 16 vCPUs (Intel Xeon)."]}